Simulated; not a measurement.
{"formula": "HgZnS2", "space_group": "P-4m2", "property": "Seebeck coefficient against doping and temperature", "of": {"carriers": "electrons"}, "method": {"name": "Boltzmann equation at a constant relaxation time, on r²SCAN's bands with spin–orbit coupling", "program": "The DFT code and BoltzTraP2 26.3.1", "known_error": "In our tests on 18 doped crystals with gaps under 1 eV in r²SCAN, it missed 76 measured coefficients by 24 μV/K in the median, and nine in ten by under 100."}, "notes": ["BoltzTraP2 interpolated the bands from 190 k-points that symmetry leaves distinct, and misses further points near the edges by about 1 meV.", "Each mass is that of one parabolic band with as many electrons and the same conductivity or Seebeck coefficient. Those are of the electrons alone, and count the undoped crystal's own among them.", "The values without an axis are for grains of all orientations side by side.", "While one sign of carrier conducts, the coefficient depends on how the relaxation time changes with energy, and not on its length. The second set of values has scattering in proportion to the density of states, which in doped crystals missed measurements by more, nearly always falling short, and sometimes had the wrong sign.", "The highest power factor is sought among the dopings of 10¹⁷ to 10²¹ per cm³ that give the coefficient the carriers' own sign, and leave the Fermi level within 0.5 eV of the gap.", "Doping only moves the Fermi level in the static crystal's bands, which is crude at 10²¹ per cm³. Phonon drag and polarons are left out, and whether the crystal can be so doped or so heated isn't calculated."], "caution": "Some of these results are doubtful; see the notes after them.", "structure": {"cell": {"a": 3.963, "c": 5.744}, "sites": [["Hg", "1a", 0, 0, 0], ["Zn", "1c", 0.5, 0.5, 0.5], ["S", "2g", 0, 0.5, 0.28]], "relaxed_in": "r²SCAN", "starting_structure": "a calculated one from the Open Quantum Materials Database"}, "values": {"net_doping_per_cm3": [1e+18, 1e+19, 1e+20, 1e+21], "seebeck_coefficient_microvolt_per_K": {"300 K": [-224, -78, -23, null], "600 K": [-316, -142, -46, null], "900 K": [-370, -191, -69, null]}, "seebeck_coefficient_with_scattering_by_density_of_states_microvolt_per_K": {"300 K": [-172, -41, -4, null], "600 K": [-255, -87, -9, null], "900 K": [-307, -127, -17, null]}, "seebeck_coefficient_by_axis_microvolt_per_K": {"a": {"300 K": [-223, -77, -23, null], "600 K": [-314, -140, -45, null], "900 K": [-369, -189, -68, null]}, "c": {"300 K": [-225, -80, -24, null], "600 K": [-318, -144, -49, null], "900 K": [-374, -194, -73, null]}}, "conductivity_over_relaxation_time_1e18_per_ohm_m_s": {"300 K": [0.22, 1.9, 12, null], "600 K": [0.2, 1.8, 12, null], "900 K": [0.18, 1.7, 12, null]}, "conductivity_over_relaxation_time_by_axis_1e18_per_ohm_m_s": {"a": {"300 K": [0.23, 2.0, 13, null], "600 K": [0.21, 1.9, 12, null], "900 K": [0.19, 1.7, 12, null]}, "c": {"300 K": [0.19, 1.7, 12, null], "600 K": [0.18, 1.6, 12, null], "900 K": [0.16, 1.5, 11, null]}}, "undoped_seebeck_coefficient_microvolt_per_K": {"600 K": -521, "900 K": -341}, "undoped_seebeck_coefficient_with_scattering_by_density_of_states_microvolt_per_K": {"600 K": -741, "900 K": -486}, "undoped_seebeck_coefficient_by_axis_microvolt_per_K": {"a": {"600 K": -526, "900 K": -345}, "c": {"600 K": -508, "900 K": -330}}, "undoped_conductivity_over_relaxation_time_1e18_per_ohm_m_s": {"600 K": 0.00072, "900 K": 0.024}, "undoped_conductivity_over_relaxation_time_by_axis_1e18_per_ohm_m_s": {"a": {"600 K": 0.00075, "900 K": 0.025}, "c": {"600 K": 0.00064, "900 K": 0.022}}, "undoped_carriers_of_each_sign_per_cm3": {"600 K": 3000000000000000.0, "900 K": 1.1e+17}, "fermi_level_above_the_conduction_band_bottom_eV": {"300 K": [0.01, 0.13, 0.47, null], "600 K": [-0.05, 0.11, 0.46, null], "900 K": [-0.14, 0.07, 0.44, null]}, "conductivity_mass_in_electron_masses": {"300 K": [0.13, 0.15, 0.23, null], "600 K": [0.14, 0.16, 0.23, null], "900 K": [0.16, 0.17, 0.24, null]}, "seebeck_mass_in_electron_masses": {"300 K": [0.12, 0.13, 0.17, null], "600 K": [0.12, 0.13, 0.17, null], "900 K": [0.13, 0.14, 0.17, null]}, "highest_power_factor_over_relaxation_time_1e10_W_per_m_K2_s": {"300 K": 1.3, "600 K": 3.6, "900 K": 6.6}, "doping_at_that_power_factor_per_cm3": {"300 K": 4e+18, "600 K": 1e+19, "900 K": 2e+19}, "seebeck_coefficient_at_that_power_factor_microvolt_per_K": {"300 K": -133, "600 K": -132, "900 K": -133}, "gap_of_these_bands_eV": 0.89}, "ground_state": {"method": "r²SCAN", "program": "dft", "energy_above_hull_meV_per_atom": 34, "magnetic_order": "none"}, "notes_on_the_results": {"notes": ["The bands have a gap of 0.89 eV, against a gap of 0.91 eV without spin–orbit coupling.", "Within 0.3 eV of their bottom, the conduction bands have minima at Γ (one valley).", "The undoped values hang on the gap, and the coefficient above all on the assumption that electrons and holes have the same relaxation time. At 600 K they hold only for a perfect crystal, since a real one's defects can outnumber so few carriers. At 300 K the gap is too wide for the sums to give them.", "A null Seebeck coefficient at one doping is where the Fermi level would lie over 0.5 eV beyond the gap, which wasn't calculated.", "The remaining notes are on the crystal's structure and ground state.", "Learned potentials relaxed some other structures of this formula and put them higher, and DFT didn't calculate them, so one may still be lower.", "Without spin–orbit coupling, a narrow gap in r²SCAN of a compound of Sb, Te, Hg or Tl can be too wide as well as too narrow."]}, "run_times": {"this_property": ["r²SCAN+SOC single point with band energies, 3 runs (4 atoms, 192 k-points): from 16 s (bands at 19 k-points) to 23 s (bands at 50 k-points) on 4 vCPUs (AMD EPYC), summing to 59 s.", "r²SCAN+SOC single point with band energies (4 atoms, 192 k-points, bands at 95 k-points): 10 s on 16 vCPUs (AMD EPYC).", "BoltzTraP2, band interpolation and Boltzmann transport (4 atoms, 8 bands, 190 irreducible k-points): 11 s on 4 vCPUs (AMD EPYC).", "BoltzTraP2, band interpolation and search for valleys (4 atoms, 8 bands, 190 irreducible k-points): 12 s on 4 vCPUs (AMD EPYC).", "Together these used 8.1 vCPU-minutes."]}}